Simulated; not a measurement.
{"formula": "Sr2AuGa4Ge3", "space_group": "P-4m2", "property": "orbital make-up of the electronic states", "method": {"name": "r²SCAN, with Löwdin's projections of the states", "program": "our DFT code", "known_error": "In our tests on 61 crystals, our DFT code and VASP agreed within 0.05 eV on a centre and 1 point on a share nine times in ten, but another choice of orbitals often changes a share by 10 to 60% of itself, and typically moves a centre by 0.1 eV, or by 0.3 for an early metal's d and 0.7 for a metal's p."}, "notes": ["Our DFT code projects the states on free atoms' orbitals, made orthogonal by Löwdin's method, and our own script averages over energy, so counts and shares are approximate.", "A shell's centre is the mean energy of the middle 80% of its filled states, over all its element's atoms, and its marks are the means around their 10% and 90% points. Its count includes its share of the bonds, so a formally empty shell has one too.", "Energies are from the Fermi level, and states are counted down to −12 eV, or −17 for Ga 4s, Ga 4p, Ge 4s and Ge 4p. A shell may have gaps between its marks, so its centre is a mean and needn't be a level. Weight in a distant band can pull a mark far out, and the centre too.", "Densities of states are of both spins, and are converged to about 5%, except beside narrow peaks and in dips. Those at the Fermi level are averaged over about 0.1 eV, so beside a steep edge they take in its tail.", "The rest of the states lies in shells that aren't named, such as most elements' outer s, or in no orbital, as between the atoms. Most metals' empty p shells aren't projected on, so their neighbours' counts and shares take in part of that weight.", "The empty d shell of Sr is projected on for the shares, and not for the counts.", "The d shell of Sr is wide enough to take in part of the neighbours' states, so its weight at the Fermi level can be too high.", "These states are calculated without spin–orbit coupling, which would split Au 5d."], "values": {"filled_shells": {"Au 5d": {"electrons_per_atom": 9.6, "centre_eV": -5.02, "lower_mark_eV": -6.0, "upper_mark_eV": -3.7}, "Ga 4s": {"electrons_per_atom": 1.3, "centre_eV": -6.49, "lower_mark_eV": -10.7, "upper_mark_eV": -1.5}, "Ga 4p": {"electrons_per_atom": 2.2, "centre_eV": -3.89, "lower_mark_eV": -9.8, "upper_mark_eV": -0.7}, "Ge 4s": {"electrons_per_atom": 1.4, "centre_eV": -8.76, "lower_mark_eV": -11.1, "upper_mark_eV": -3.2}, "Ge 4p": {"electrons_per_atom": 3.0, "centre_eV": -3.58, "lower_mark_eV": -7.5, "upper_mark_eV": -1.0}}, "states_at_the_fermi_level_per_eV_per_atom": 0.31, "mean_states_per_eV_per_atom_in_ranges_from_the_fermi_level": {"−1.5 to 0 eV": 0.33, "−0.3 to 0 eV": 0.3, "0 to 0.3 eV": 0.23, "0 to 1.5 eV": 0.35}, "shares_at_the_fermi_level_percent": {"Ga 4p": 35, "Ge 4p": 19, "Sr 4d": 17, "Ga 4s": 12, "Ge 4s": 7, "Au 5d": 3, "the rest": 9}, "states_at_the_fermi_level_per_eV_per_atom_of_its_element": {"Sr 4d": 0.26, "Au 5d": 0.083, "Ga 4s": 0.094, "Ga 4p": 0.27, "Ge 4s": 0.068, "Ge 4p": 0.19}}, "structure": {"cell": {"a": 4.608, "c": 10.198}, "sites": [["Sr", "2g", 0, 0.5, 0.2451], ["Au", "1a", 0, 0, 0], ["Ga", "1c", 0.5, 0.5, 0.5], ["Ga", "1d", 0, 0, 0.5], ["Ga", "2g", 0, 0.5, 0.8747], ["Ge", "1b", 0.5, 0.5, 0], ["Ge", "2g", 0, 0.5, 0.6245]], "relaxed_in": "r²SCAN", "starting_structure": "a calculated one from the Alexandria database"}, "ground_state": {"method": "r²SCAN", "program": "our DFT code", "energy_above_hull_meV_per_atom": 69, "magnetic_order": "none"}, "notes_on_the_results": {"notes": ["Within 1.5 eV of the Fermi level the density of states, per eV and atom and averaged over about 0.1 eV, is highest (0.52) at +0.95 eV. Within 1.5 eV of the Fermi level it is lowest (0.20) at +0.15 eV."]}, "run_times": {"this_property": ["Our DFT code, r²SCAN single point with density of states, 2 runs (10 atoms, 256 k-points, 1,372-point k-mesh for the density of states): 31 to 46 s each on 16 vCPUs (AMD EPYC).", "Of these, the runs added for the analysis of the shells (methods run: r²SCAN) used 8.3 vCPU-minutes.", "Of these, the runs added for the analysis of the Fermi level (methods run: r²SCAN) used 12 vCPU-minutes.", "A calculation may also rest on runs that weren't added for it."]}}